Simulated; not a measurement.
{"step": "SiCl4* → SiCl3* + Cl*", "face": "CsCl-type RuSi(110)", "about": "Part of a network of reactions for the thermal atomic layer deposition of RuSi on itself. The slab was cut from the crystal at rev-vdW-DF2's lattice (a = 2.931 Å), and is 6.3 Å thick, with its lowest 50% of atoms held and Ru and Si outermost. In rev-vdW-DF2 it had the lowest surface energy of 8 endings of 5 low-index faces that aren't polar, each in its smallest cell, at chemical potentials midway between those of the film's equilibria with its two neighbouring solids. In rev-vdW-DF2's tests of this slab with Cl, CO and an adatom, a finer k-mesh than the energies' moved an energy of adsorption by up to 0.03 eV (1.5%), a wider cell (where the site was the same) by 0.02 eV (1.1%), and more held layers by 0.04 eV (2.2%), where the percentages are of those energies' mean size. The film is taken to be this form of the crystal, though it may grow in another, or be amorphous.", "method": "Plane-wave PAW DFT in our DFT code. rev-vdW-DF2 made the structures and vibrations, from starts that learned potentials proposed, and r²SCAN+rVV10, optB88-vdW and RPBE are single points on those structures. optB88-vdW is close kin to rev-vdW-DF2, so their agreement shows little, and RPBE has no dispersion, so it binds large fragments too weakly. A star marks what is adsorbed. Each fragment is alone in its cell on a clean face, where a film that grows is crowded and rough. Energies are electronic, with no zero-point energy unless they say so. The slab is Ru32Si32, with its lowest 32 atoms held, in a cell of 0.97 nm² by 25 Å, with a dipole correction. Its k-mesh is 2×2 shifted for structures and 3×3 for energies, which are extrapolated from a Gaussian smearing of 0.2 eV. Each energy had a search for lower electronic states. rev-vdW-DF2's also tested for a magnet, and the other methods have spin only where it found one. Wavenumbers are with the slab held still, so by the reduced mass the stretch of a bond to one of its atoms is too low, by up to about half where that atom is much the lighter. Reactants and products are each at their lowest found, and apart, from runs that aren't among those timed here. For a metal complex that any cycle doses, a whole silane, H2, O2, O3 and N2O, that is only among the forms in which it lands from the gas. Free molecules and solids were relaxed in rev-vdW-DF2 too, in cells and meshes of their own, and each method has one cutoff for them and the slab. Atoms count as bonded within 1.22 times the sum of their covalent radii plus 0.1 Å, and hollows of different stacking aren't told apart.", "search": "The learned potential PET-MAD began 18 scans and 40 guesses with the bonds half made, and refined the lowest, which it also tried at 24 other places. Another learned potential climbed from 32 copies of the lowest tops. DFT tried 2 of the lowest paths, and a lower one may exist. Moves between sites and conformers are taken to be faster than the step. One calculator jumped between all these structures, which is the likely cause of any warning on its trajectory's energy.", "known_errors": ["Against 15 barriers of small molecules on Ru, Rh, Ir and NiAl, derived from measurements (three are those of functionals that match molecular beams, one of them RPBE), the mean absolute error was 0.41 eV (46% of the mean size) in rev-vdW-DF2, 0.50 (55%) in r²SCAN+rVV10, 0.35 (39%) in optB88-vdW and 0.16 (18%) in RPBE. On average rev-vdW-DF2 put the 7 from the gas 0.56 eV (77%) too low, the 5 splittings on the surface 0.29 eV (31%) too low and the 3 recombinations 0.28 eV (22%) too high. In rev-vdW-DF2, 29 differences between them of over 0.2 eV (0.87 on average) were 58% off, and 86% had the right sign. So rev-vdW-DF2 missed our pass mark (0.2 eV and 25%, with differences under 50% off and 85% right in sign). RPBE met it. Trends between faces are barely tested. No measured case had a halogen, a precursor or a large ligand, or was on Mo or a silicide.", "A random 162 steps were searched again on PET-MAD alone, about three times as hard and from another seed. In rev-vdW-DF2 its top was over 0.1 eV lower (about 14% of a typical barrier) in 24, and that much higher in 11. Only 10 of the lower ones were converged saddles that lead to the products, and those were at most 0.5 eV lower.", "As a test of the program alone, VASP made r²SCAN+rVV10 single points on the same structures for 1099 steps of smaller fragments without spin. Its barriers differed from our DFT code's by a mean 0.004 eV (0.6% of their mean size), and by at most 0.03."], "outcome": "The top is a saddle that was converged on DFT's forces, with a negative curvature along its mode. DFT relaxations from its two sides gave the structures before and after it. Those could stop at 0.05 eV/Å, so either may be a shelf and no true minimum. It's the highest point of a path of several stages, not all of which DFT followed. The reactants are still whole on both sides of this saddle, so it only changes how they're bound. ", "top_above_the_reactants_eV": {"rev-vdW-DF2": 0.64, "r²SCAN+rVV10": 0.72, "optB88-vdW": 0.72, "RPBE": 1.11, "range": "0.47 eV, 59% of their mean size (0.08 eV without RPBE)"}, "top_above_the_free_molecule_eV": {"rev-vdW-DF2": 0.22, "r²SCAN+rVV10": 0.19, "optB88-vdW": 0.21, "RPBE": 1.51, "range": "1.32 eV, 248% of their mean size (0.03 eV without RPBE)", "signs": "agree"}, "reaction_energy_eV": {"rev-vdW-DF2": -1.08, "r²SCAN+rVV10": -1.01, "optB88-vdW": -0.97, "RPBE": -0.61, "range": "0.47 eV, 51% of their mean size (0.11 eV without RPBE)", "signs": "agree"}, "rates": {"about": "By transition-state theory, at kT/h over the highest in free energy of the top and the two sides, with no tunnelling, diffusion or count of equivalent paths. Where two fragments meet, a constant is per site, and is to be multiplied by both coverages. The adsorbate's atoms vibrate harmonically on a rigid slab, with imaginary modes and those under 50 cm⁻¹ raised to that, which understates the entropy of what is loosely bound.", "°C": [200, 300, 400], "forward": {"rev-vdW-DF2_zero_point_change_to_the_top_eV": -0.03, "rev-vdW-DF2_prefactor_over_the_top_at_300_°C_per_s": "1.6e+12", "log10_rate_constant_per_s": {"rev-vdW-DF2": [5.7, 6.9, 7.7], "r²SCAN+rVV10": [4.8, 6.1, 7.1], "optB88-vdW": [4.8, 6.1, 7.0], "RPBE": [0.7, 2.7, 4.2], "range": [5.0, 4.2, 3.5], "range_without_RPBE": [0.9, 0.8, 0.7]}}, "backward": {"rev-vdW-DF2_zero_point_change_to_the_top_eV": 0.0, "rev-vdW-DF2_prefactor_over_the_top_at_300_°C_per_s": "2.6e+12", "log10_rate_constant_per_s": {"rev-vdW-DF2": [-5.8, -2.6, -0.4], "r²SCAN+rVV10": [-6.0, -2.8, -0.5], "optB88-vdW": [-5.6, -2.4, -0.2], "RPBE": [-5.9, -2.7, -0.4], "range": [0.4, 0.4, 0.3], "range_without_RPBE": [0.4, 0.4, 0.3]}}, "from_the_gas": {"about": "Of an ideal gas that is trapped at every collision, and then either leaves or takes this step, on 15 sites a nm².", "collisions_per_site_and_s_at_10_Pa": [6200.0, 5600.0, 5200.0], "log10_chance_per_collision": {"rev-vdW-DF2": [-6.1, -5.5, -5.1], "r²SCAN+rVV10": [-5.8, -5.3, -4.9], "optB88-vdW": [-6.1, -5.5, -5.0], "RPBE": [-19.9, -16.9, -14.7], "range": [14.1, 11.6, 9.8], "range_without_RPBE": [0.3, 0.2, 0.2]}}}, "in_rev-vdW-DF2": {"apart": {"SiCl4*": "no bond to the slab", "Cl*": "Cl to 2 Ru", "SiCl3*": "Cl to 1 Ru; Si to 1 Ru"}, "along_the_path": {"before": {"eV_against_the_top_on_the_structures_mesh": -0.62, "parting_Si2–Cl4_Å": 2.05, "bonded": "no bond to the slab"}, "top": {"eV_against_the_top_on_the_structures_mesh": 0.0, "parting_Si2–Cl4_Å": 2.15, "bonded": "Cl to 1 Ru (×2)"}, "after": {"eV_against_the_top_on_the_structures_mesh": -0.85, "parting_Si2–Cl4_Å": 2.33, "bonded": "Cl to 1 Ru (×3); Si to 1 Si"}}, "at_the_top": {"bonds_to_the_slab_Å": {"Cl3–Ru(s)": [2.75], "Cl4–Ru(s)": [2.6]}, "own_bonds_Å": {"Cl1–Si2": 2.14, "Si2–Cl3": 2.09, "Si2–Cl4": 2.15, "Si2–Cl5": 2.06}, "bader_charge_e": -0.2, "bader_charges_e": {"Cl1": -0.67, "Si2": 2.53, "Cl3": -0.69, "Cl4": -0.66, "Cl5": -0.7}, "work_function_eV": {"clean": 5.14, "with_it": 4.8}, "d_band_centre_of_the_bonded_atoms_when_clean_eV": -1.33, "largest_move_of_a_slab_atom_Å": 0.12, "wavenumbers_cm-1": "136i 37 40 59 61 87 111 145 160 182 204 258 447 468 526", "structure_Å": "Cl1 0.00 0.00 2.65; Si2 2.05 -0.51 3.00; Cl3 2.35 -2.55 2.65; Cl4 3.94 0.37 2.48; Cl5 2.13 -0.27 5.04; Ru(s) 2.60 -2.30 -0.07; Ru(s) 4.39 0.06 -0.06"}}, "notes": ["SiCl4* is taken as it lands from the gas, with no full bond from its Si to the slab. A form with one may be much lower, and may be the one in which it lands on another face.", "In RPBE the reactant lies above the free molecule at this structure, so that method's rates here mean little."], "run_times": ["a search for a fragment's poses with the learned potential PET-MAD (69 atoms): 514 s on 16 vCPUs (AMD EPYC).", "a search for a step's saddles with the learned potential PET-MAD (69 atoms): 1,446 s on 16 vCPUs (AMD EPYC).", "rev-vdW-DF2 search for a saddle and its ends in our DFT code, with the learned potential PET-MAD choosing the steps, 2 runs (69 atoms): 412 to 3,133 s each on 16 vCPUs (AMD EPYC).", "rev-vdW-DF2 relaxation of a slab in our DFT code (64 atoms): 22 s on 16 vCPUs (AMD EPYC).", "rev-vdW-DF2 single point on a slab in our DFT code, with a search for lower electronic states, 3 runs (64 to 69 atoms): 13 to 223 s each on 16 vCPUs (AMD EPYC).", "r²SCAN+rVV10 single point on a slab in our DFT code, with a search for lower electronic states, 2 runs (64 to 69 atoms): 79 to 148 s each on 16 vCPUs (AMD EPYC).", "optB88-vdW single point on a slab in our DFT code, with a search for lower electronic states, 2 runs (64 to 69 atoms): 22 to 54 s each on 16 vCPUs (AMD EPYC).", "RPBE single point on a slab in our DFT code, with a search for lower electronic states, 2 runs (64 to 69 atoms): 19 to 31 s each on 16 vCPUs (AMD EPYC).", "searches for saddles and their ends with a learned potential, and not DFT (69 atoms): 18 s on one shared H100.", "rev-vdW-DF2 force constants of an adsorbate by finite differences in our DFT code (69 atoms): 381 s on 16 vCPUs (AMD EPYC)."]}